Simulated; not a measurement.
{"formula": "MnIr6Al5", "space_group": "Cmmm", "property": "plasma frequency and Fermi velocity", "method": {"name": "r²SCAN", "program": "The DFT code and BoltzTraP2 26.3.1", "known_error": "In our tests on 28 metals, its plasma frequencies missed the measured ones by 13% in the median and were mostly too high, most of all in the magnets Fe and FeSn, at 1.7 and 2.6 times the measured."}, "notes": ["BoltzTraP2 interpolated the bands from 220 irreducible k-points. The sums over the Fermi surface are at 300 K, without spin–orbit coupling. The plasma frequency is Drude's, unscreened. All electrons are taken to have one mean free path λ, which isn't calculated. Correlations that make electrons heavier are left out.", "These are the figures of the magnetic order that is given, and can change much with that order.", "The remaining notes are on the crystal's structure and ground state.", "r²SCAN can give a metal moments that are too large, or that the real one lacks, and can choose the wrong order."], "caution": "The crystal's structure or ground state is in some doubt; see the notes after the results.", "values": {"plasma_frequency_eV": 4.16, "rms_fermi_velocity_1e5_m_per_s": 8.23, "resistivity_times_mean_free_path_1e-16_ohm_m2": 25.4, "lowest_plasma_frequency_eV": 3.96, "highest_plasma_frequency_eV": 4.48, "resistivity_times_mean_free_path_along_best_axis_1e-16_ohm_m2": 22.3, "resistivity_times_mean_free_path_along_worst_axis_1e-16_ohm_m2": 27.5, "spin_polarisation_of_current_percent": -4}, "structure": {"cell": {"a": 4.243, "b": 12.729, "c": 6.007}, "sites": [["Mn", "2a", 0, 0, 0], ["Ir", "4l", 0, 0.5, 0.2553], ["Ir", "8n", 0, 0.1686, 0.2513], ["Al", "2d", 0, 0, 0.5], ["Al", "4i", 0, 0.3355, 0], ["Al", "4j", 0, 0.3332, 0.5]], "relaxed_in": "r²SCAN", "starting_structure": "a calculated one from the Alexandria database"}, "ground_state": {"method": "r²SCAN", "program": "dft", "energy_above_hull_meV_per_atom": 0, "magnetic_order": "ferromagnetic", "kind_of_order_is_decided_in_this_method": false}, "notes_on_the_results": {"notes": ["The plasma frequency is 4.48 eV along a, 4.02 along b and 3.96 along c, with a root mean square of 4.16.", "The resistivity times λ is 22.3 × 10⁻¹⁶ Ω m² along a, 27.1 along c and 27.5 along b, with a harmonic mean of 25.4.", "The mean plasma frequency is 2.89 eV for the majority spin and 2.99 eV for the minority spin, which add in squares. In these sums the two spins have 0.09 and 0.04 states per eV and atom, with root-mean-square velocities of 6.87 and 10.7 × 10⁵ m/s. With one relaxation time, the current's spin polarisation is 4%, in favour of the minority spin.", "The remaining notes are on the crystal's structure and ground state.", "The magnetic order is undecided, since the lowest states are too close to rank with confidence."]}, "run_times": {"this_property": ["r²SCAN single point with band energies, 3 runs (12 atoms, 576 k-points, spin-polarised): from 17 s (bands at 88 k-points) to 40 s (bands at 320 k-points) on 16 vCPUs (AMD EPYC), summing to 83 s.", "BoltzTraP2, band interpolation and Boltzmann transport, 2 runs (12 atoms, 11 bands): 18 s (88 irreducible k-points) and 20 s (220 irreducible k-points) on 4 vCPUs (AMD EPYC).", "Together these used 25 vCPU-minutes."]}}